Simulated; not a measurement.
{"formula": "LaBiO4", "space_group": "C2/c", "property": "vacancy", "of": {"defect": "La vacancy", "ends_as": "another defect, in which one Bi atom has moved into the empty site", "charge": 0}, "method": {"name": "r²SCAN supercell, relaxed in a fixed cell", "program": "dft", "known_error": "In 25 pure metals the vacancy's energy was 0.3 eV from the measured one on average and up to 1.1 eV off, and five vacancies other than O's in compounds with a gap were 0.2 to 1.1 eV too low; no alloy or metallic compound was checked, and of magnetic compounds only two oxides, whose O vacancies were 0.3 and 0.9 eV too high."}, "notes": ["It is in a supercell of 60 atoms that repeats every 10.5 Å.", "In the compound the chemical potential of La is at most its element's, and wherever it is lower, the vacancy costs less by as much.", "Only the neutral defect was calculated, though in a crystal with a gap a charged one may cost less.", "The values leave out spin–orbit coupling.", "The remaining notes are on the crystal's structure and ground state.", "The gap in r²SCAN is typically 20 to 30% too narrow, by our tests."], "values": {"formation_energy_with_its_atom_put_in_its_element_eV": 12.58, "the_same_with_no_atom_moved_eV": 16.4, "element_as": "double hcp La (space group P6_3/mmc)", "change_of_net_moment_muB": 1.0}, "structure": {"cell": {"a": 7.433, "b": 11.575, "c": 5.333, "beta": 128.98}, "sites": [["La", "4e", 0, 0.139, 0.25], ["Bi", "4e", 0, 0.5952, 0.25], ["O", "8f", 0.159, 0.2882, 0.6624], ["O", "8f", 0.2306, 0.4706, 0.2215]], "relaxed_in": "r²SCAN", "starting_structure": "a calculated one from the Open Quantum Materials Database"}, "ground_state": {"method": "r²SCAN", "program": "dft", "energy_above_hull_meV_per_atom": 18, "magnetic_order": "none"}, "notes_on_the_results": {"notes": ["Relaxing moves the nearest atoms: 8 O by between 0.11 Å inwards and 0.14 Å outwards. One Bi atom has left its own site and ends in the empty one. The distances that shorten by 0.4 Å or more, to under 3.6 Å, are 1 O–O from 3.04 to 1.31 Å, 1 O–O from 3.41 to 1.36 Å, 1 Bi–O from 3.35 to 2.26 Å, 1 Bi–O from 4.43 to 2.29 Å, 1 Bi–O from 6.27 to 2.42 Å, 1 Bi–O from 5.38 to 2.43 Å and 8 more, which may include new bonds. Further out, 1 Bi and 1 O move by 2.1 to 4.0 Å.", "The crystal's gap in r²SCAN is 1.45 eV, and the vacancy leaves 2.0 electrons in it, about 0.6 eV above the valence band. Further filled levels lie up to about 0.1 eV above the valence band.", "A learned potential (PET-OMat) gave DFT its first guess. It also pushed the atoms around this vacancy to look for other minima, and the lowest that it reached in that way led DFT to a higher form. Eight further starting structures for DFT had a new bond between two of the vacancy's anions, or one anion moved into the empty site. Those gave no clearly lower form. The potential also relaxed nearby atoms of other elements into the empty site. Only its lowest result was a further starting structure for DFT, with one Bi moved in from 4.2 Å away, though the nearest Bi lies at 3.8 Å. That led to the lowest form. A form with the site still empty could persist behind a barrier, which wasn't calculated. Such a search can miss a still lower form. Also relaxed: the same site from a starting structure with an anion in the empty site, 0.88 eV higher (its largest move is O's 2.77 Å and its shortest new contact is O–O at 1.33 Å); the same site from a pushed guess, 0.99 eV higher (its largest move is O's 1.53 Å, its shortest new contact is O–O at 1.29 Å and its highest filled level lies about 0.6 eV above the valence band); the same site from a starting structure with an anion in the empty site, 1.20 eV higher (its largest move is O's 2.01 Å, its shortest new contact is O–O at 1.30 Å and its highest filled level lies about 0.5 eV above the valence band); the same site from a starting structure with bonded anions, 1.27 eV higher; the same site from a starting structure with an anion in the empty site, 1.54 eV higher; the same site from a starting structure with an anion in the empty site, 1.80 eV higher; the same site from a starting structure with bonded anions, 2.07 eV higher; the same site from a starting structure with bonded anions, 2.18 eV higher; the same site from the undistorted crystal, 2.78 eV higher. Part of that comparison is only on the relaxation's coarser k-points.", "The remaining notes are on the crystal's structure and ground state.", "The crystal lies 18 meV per atom above another structure of this formula, one from our own calculations in space group P2_1/c."]}, "run_times": {"this_property": ["The learned potential PET-OMat, relaxations of a supercell with a vacancy (59 atoms, 1 defect position): 76 s on 16 vCPUs (AMD EPYC).", "r²SCAN relaxation in a fixed cell, 20 runs (59 atoms, 2×2×2 k-mesh): from 29 s (8 steps) to 2.1 min (spin-polarised, 16 steps) on 16 vCPUs (AMD EPYC), summing to 25 min.", "r²SCAN single point, 24 runs (59 atoms, spin-polarised): from 27 s to 52 s (both of those: 2×2×2 k-mesh) on 16 vCPUs (AMD EPYC), summing to 14 min.", "r²SCAN single point, 2 runs (12 atoms): 9 s (40 k-points) and 10 s (80 k-points) on 4 vCPUs (AMD EPYC).", "r²SCAN relaxation in a fixed cell, 2 runs (2×2×2 k-mesh): 2.5 min (59 atoms, 9 steps) and 4.9 min (60 atoms, 7 steps) on 4 vCPUs (Intel Xeon).", "r²SCAN relaxation in a fixed cell (59 atoms, 2×2×2 k-mesh, spin-polarised, 9 steps): 2.8 min on 16 vCPUs (Intel Xeon).", "r²SCAN single point, 5 runs (59 atoms, spin-polarised): from 77 s to 4.0 min (both of those: 2×2×2 k-mesh) on 4 vCPUs (Intel Xeon), summing to 13 min.", "Together these used 13 vCPU-hours.", "Its runs, timed or not, include those on the perfect crystal, but not any shared ones behind its element's energy.", "Besides those, the learned potential PET-OMat, relaxations with an atom of another element moved into the empty site: 5 min on 16 vCPUs (AMD EPYC), for 64 vacancies at once."]}}